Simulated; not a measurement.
{"formula": "TlZnVF6", "space_group": "Imma", "property": "Bader charges", "method": {"name": "r²SCAN+U (U = 1 eV on V), with Bader's analysis of the density", "program": "our DFT code", "known_error": "In our tests on over 100 crystals, our DFT code's and VASP's mean charges of an element differed by 0.01 e in the median, and by about 0.3 e at most, in perchlorates, where our DFT code's match a calculation with all the electrons."}, "notes": ["A Bader charge is not an oxidation state: in a salt it's usually smaller, and in an alloy it also counts how the atoms share the space.", "Our own script averages the atoms' charges, and gives any maximum of the density on a bond between two like atoms of a non-metal or metalloid to those atoms.", "The values leave out spin–orbit coupling.", "The remaining notes are on the crystal's structure and ground state.", "In our tests on five chlorides and bromides, the gap in r²SCAN with a U was up to 1.5 eV too narrow. We have tested no fluoride, whose gap may be several eV too narrow.", "r²SCAN+U can choose the wrong magnetic order, or give one to a crystal that really has none."], "structure": {"cell": {"a": 7.184, "b": 7.465, "c": 10.368}, "sites": [["Tl", "4e", 0, 0.25, 0.5876], ["Zn", "4c", 0.25, 0.25, 0.25], ["V", "4a", 0, 0, 0], ["F", "4e", 0, 0.25, 0.3295], ["F", "4e", 0, 0.25, 0.9367], ["F", "16j", 0.1927, 0.0507, 0.1222]], "relaxed_in": "r²SCAN+U (U = 1 eV on V)", "starting_structure": "a calculated one from the Alexandria database"}, "values": {"mean_charges_e": {"Tl": 0.92, "Zn": 1.54, "V": 2.13, "F": -0.76}, "mean_basin_volumes_Å3": {"Tl": 34.8, "Zn": 8.4, "V": 7.7, "F": 14.6}}, "ground_state": {"method": "r²SCAN+U", "program": "our DFT code", "energy_above_hull_meV_per_atom": 14, "magnetic_order": "antiferromagnetic"}, "run_times": {"this_property": ["Our DFT code, r²SCAN+U single point with Bader charges (18 atoms, 144 k-points, spin-polarised): 44 s on 16 vCPUs (Intel Xeon)."]}}